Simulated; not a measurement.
{"formula": "Si", "crystal": "Si", "space_group": "Fd-3m", "property": "how much a point defect lowers the lattice thermal conductivity", "of": {"defect": "C between the atoms", "charge": 1, "unpaired_electrons": 1, "masses_amu": {"C": 12.0}, "1e20_per_cm3_as_percent_of_the_atoms": 0.2}, "series": ["Defects between the atoms in Si, at a charge of +1, as scatterers of heat", "C between the atoms in Si, at each charge, as a scatterer of heat", "C between the atoms in different crystals, at a charge of +1, as a scatterer of heat"], "method": {"programs": "VASP 6.6.1 for the forces, phono3py 4.13 for three-phonon scattering and the Boltzmann equation, FourPhonon 1.3 for four-phonon scattering, and our own scripts for the sum over the three lowest branches, isotope scattering (by Tamura's formula), relaxations, force constants and T-matrix", "steps": ["The defect's spin and starting structure were taken from a separate search of ours in VASP, among several structures. By that search's energies in r²SCAN, set against HSE06's band edges, this is its stable charge for Fermi levels from 0 to 0.45 eV above the valence-band top, in a gap of 1.14 eV.", "It was relaxed in r²SCAN in supercells of 64 and 216 sites, and from r²SCAN's structure in HSE06 and in PBEsol in 64, each at that method's own lattice constants, in a uniform background charge, with its spin held. Since one k-point can distort a defect in the small supercell, r²SCAN relaxed it there with 4 symmetric ones, and the force that one alone then leaves was taken out of the other two methods' relaxations. Its distances and stretching constants are given for the large supercell in r²SCAN, and for the small one in the other two. ", "In each of those, force constants were calculated for the guest and its first neighbours, and for any far-moved or spin-bearing atoms and their neighbours, by moves of ±0.02 Å, with symmetry used for equivalent atoms. In r²SCAN's small supercell that was done for the nearest 16 atoms, out to about the second neighbours, and every method takes the outer ones' part from there. HSE06 and PBEsol take the change from the small supercell to the large one from r²SCAN. Further out, to about 11 Å, the change in the force constants comes from the defect's strain and the pure crystal's third-order constants.", "Each phonon's rate of scattering is the T-matrix's, which holds to all orders for one defect in an endless crystal (after Mingo and others, 2010). It's averaged over the defect's orientations, multiplied by the concentration, and added to the phonon's other rates. A rate that is given for a frequency is a weighted mean over the phonons within about 12% of it, each scaled to it as the fourth power (or within about 20% and as the square, for the pure crystal's). So near a sharp resonance it can be far from the rate at that very frequency. Mass and bonds interfere, so their separate parts don't add up to the whole. A resonance here is a frequency at which one scattering channel's phase shift rises through an odd multiple of π/2, where that channel scatters as strongly as it can. It may be sharp or very broad, and is counted only if the shift goes on by at least 0.1π before it falls back. The shifts are found with the crystal's spectrum smoothed over about 0.2% of its highest frequency, so a resonance that needs a sharper feature of that spectrum, such as a flat band's edge, isn't counted. In 200 tests on coarser grids of frequencies and wavevectors, 96% gave the same result within 3%. In the others the lowest resonance moved by up to 60%, or was found on only one grid.", "The pure crystal was relaxed in each method, at 0 K and with no thermal expansion. HSE06's was relaxed in r²SCAN with the hybrid's change in the forces and stress added, as found in a supercell of 64 atoms.", "Its harmonic force constants come from moving each atom by ±0.02 Å, in r²SCAN in a supercell of 216 atoms. HSE06's and PBEsol's are those, plus the method's own difference from r²SCAN in 64 atoms. Each supercell has one k-point, away from Γ, and a cutoff of 420 eV.", "Its third- and fourth-order constants were fitted to the forces in small, randomly shaken supercells, in r²SCAN and in PBEsol. HSE06 has no fit of its own. It takes r²SCAN's, with the third order multiplied by 1.02, the ratio of the two methods' cubic forces in one shaken supercell.", "The conductivity is the lattice's alone, with three-phonon, four-phonon and natural isotope scattering, and is a mean over directions unless one is named. Relaxation times were summed over a mesh of 29,791 wavevectors, except in the three lowest branches, which our own script summed over 6,000 distinct ones that crowd towards Γ. There the three- and four-phonon rates are interpolated, with the three-phonon ones near Γ calculated on meshes two and four times as fine. For longer waves than were calculated, both are taken to fall as the square of the frequency. What the full solution of the Boltzmann equation adds to the relaxation times' result was taken from a mesh of 9,261 wavevectors, and the tunnelling between branches was added."], "known_error": "This method missed our pass mark against measurements at 300 K. For 11 impurities that give few free carriers, r²SCAN's added thermal resistivity is typically off by a factor of 1.6, either way, where the mark was 1.5. The worst three are off by 2.5 to 3, and the conductivity itself typically by 22%. Of 21 pairs of their samples that differ clearly, 15 are in the right order. A twelfth impurity gave no result. No interstitial is in that check. It's much worse for dopants that give free carriers. For five in Si, 3C-SiC and GaN, the measured added resistivity is typically four times r²SCAN's, and can be far more, probably because the carriers' own scattering is left out. So these values aren't those of a crystal with that many free carriers. The change in the force constants is cut off beyond the nearest atoms, in every method alike. Against r²SCAN's own forces for a frozen sound wave, on ten dopants, that put the bonds' part of the scattering off by about 10% in the middle of the acoustic band, and by a typical factor of 1.5 (2.7 at worst) at the lowest frequencies tested, either way. Against published calculations of 12 defects, r²SCAN's added resistivity is within 40% for nine. For three shallow dopants it's about two to four times smaller than theirs, which we haven't explained."}, "results": {"r²SCAN": {"mean_conductivity_at_300_K_without_free_carriers_W_per_m_K": {"pure": 159, "1e17 per cm³": 158, "1e18 per cm³": 155, "1e19 per cm³": 131, "1e20 per cm³": 72.5, "1e21 per cm³": 24.0}, "defects_per_cm3_that_lower_it_by": {"a tenth": 4.7e+18, "half": 7.8e+19}, "with_1e20_defects_per_cm3": {"fall_at_300_K_percent": 54, "added_thermal_resistivity_at_300_K_m_K_per_kW": 7.5, "conductivity_at_300_K_with_part_of_the_scattering_W_per_m_K": {"the change of the bonds alone, as if the guest had no mass": 74.2}, "other_conductivities_W_per_m_K": {"at 200 K": {"pure": 285, "with_defects": 102}, "at 400 K": {"pure": 110, "with_defects": 57.9}, "at 600 K": {"pure": 67.1, "with_defects": 41.4}, "with boundaries that limit free paths to 20 nm, at 300 K": {"pure": 17.9, "with_defects": 13.6}, "with boundaries that limit free paths to 100 nm, at 300 K": {"pure": 46.2, "with_defects": 26.1}, "with boundaries that limit free paths to 1000 nm, at 300 K": {"pure": 95.0, "with_defects": 40.2}}, "below_which_half_of_the_heat_is_carried_by_relaxation_times_at_300_K": {"frequency_THz": {"pure": 3.1}, "free_path_nm": {"pure": 370}}, "mean_scattering_rates_of_phonons_at_300_K_per_ns": {"1 THz": {"by_the_defects": 0.38, "by_their_bonds_alone": 0.37, "in_the_pure_crystal": 0.95}, "1.5 THz": {"by_the_defects": 2.6, "by_their_bonds_alone": 2.6, "in_the_pure_crystal": 2.5}, "2 THz": {"by_the_defects": 16, "by_their_bonds_alone": 15, "in_the_pure_crystal": 5.5}, "3 THz": {"by_the_defects": 120, "by_their_bonds_alone": 120, "in_the_pure_crystal": 14}, "4 THz": {"by_the_defects": 110, "by_their_bonds_alone": 100, "in_the_pure_crystal": 41}, "6 THz": {"by_the_defects": 90, "by_their_bonds_alone": 87, "in_the_pure_crystal": 53}}}, "lowest_resonance": {"frequency_THz": 2.7}, "the_guest's_neighbours": [{"to": "1 Si", "distance_Å": 1.76, "stretching_constant_eV_per_Å2": 20.9}, {"to": "2 Si", "distance_Å": 1.85, "stretching_constant_eV_per_Å2": 12.9}], "principal_stiffnesses_against_moving_that_atom_alone_eV_per_Å2": {"C": [3.8, 26.2, 26.3]}}, "HSE06": {"mean_conductivity_at_300_K_without_free_carriers_W_per_m_K": {"pure": 167, "1e17 per cm³": 167, "1e18 per cm³": 162, "1e19 per cm³": 136, "1e20 per cm³": 73.6, "1e21 per cm³": 24.0}, "defects_per_cm3_that_lower_it_by": {"a tenth": 4.1e+18, "half": 7.1e+19}, "with_1e20_defects_per_cm3": {"fall_at_300_K_percent": 56, "added_thermal_resistivity_at_300_K_m_K_per_kW": 7.6, "conductivity_at_300_K_with_part_of_the_scattering_W_per_m_K": {"the change of the bonds alone, as if the guest had no mass": 75.3}, "other_conductivities_W_per_m_K": {"at 200 K": {"pure": 302, "with_defects": 102}, "at 400 K": {"pure": 116, "with_defects": 59.1}, "at 600 K": {"pure": 70.9, "with_defects": 42.6}, "with boundaries that limit free paths to 20 nm, at 300 K": {"pure": 18.1, "with_defects": 13.8}, "with boundaries that limit free paths to 100 nm, at 300 K": {"pure": 46.6, "with_defects": 26.3}, "with boundaries that limit free paths to 1000 nm, at 300 K": {"pure": 97.0, "with_defects": 40.1}}, "below_which_half_of_the_heat_is_carried_by_relaxation_times_at_300_K": {"frequency_THz": {"pure": 3.0}, "free_path_nm": {"pure": 440}}, "mean_scattering_rates_of_phonons_at_300_K_per_ns": {"1 THz": {"by_the_defects": 0.43, "by_their_bonds_alone": 0.42, "in_the_pure_crystal": 0.88}, "1.5 THz": {"by_the_defects": 3.1, "by_their_bonds_alone": 3.0, "in_the_pure_crystal": 2.3}, "2 THz": {"by_the_defects": 21, "by_their_bonds_alone": 20, "in_the_pure_crystal": 5.0}, "3 THz": {"by_the_defects": 110, "by_their_bonds_alone": 110, "in_the_pure_crystal": 13}, "4 THz": {"by_the_defects": 110, "by_their_bonds_alone": 100, "in_the_pure_crystal": 39}, "6 THz": {"by_the_defects": 88, "by_their_bonds_alone": 85, "in_the_pure_crystal": 56}}}, "lowest_resonance": {"frequency_THz": 2.6}, "the_guest's_neighbours": [{"to": "1 Si", "distance_Å": 1.76, "stretching_constant_eV_per_Å2": 21.4}, {"to": "2 Si", "distance_Å": 1.85, "stretching_constant_eV_per_Å2": 12.9}], "principal_stiffnesses_against_moving_that_atom_alone_eV_per_Å2": {"C": [3.9, 26.6, 26.9]}}, "PBEsol": {"mean_conductivity_at_300_K_without_free_carriers_W_per_m_K": {"pure": 127, "1e17 per cm³": 127, "1e18 per cm³": 123, "1e19 per cm³": 101, "1e20 per cm³": 55.1, "1e21 per cm³": 18.4}, "defects_per_cm3_that_lower_it_by": {"a tenth": 3.5e+18, "half": 6.7e+19}, "with_1e20_defects_per_cm3": {"fall_at_300_K_percent": 57, "added_thermal_resistivity_at_300_K_m_K_per_kW": 10, "conductivity_at_300_K_with_part_of_the_scattering_W_per_m_K": {"the change of the bonds alone, as if the guest had no mass": 56.3}, "other_conductivities_W_per_m_K": {"at 200 K": {"pure": 231, "with_defects": 76.5}, "at 400 K": {"pure": 87.3, "with_defects": 43.8}, "at 600 K": {"pure": 52.9, "with_defects": 31.4}, "with boundaries that limit free paths to 20 nm, at 300 K": {"pure": 15.3, "with_defects": 11.6}, "with boundaries that limit free paths to 100 nm, at 300 K": {"pure": 36.2, "with_defects": 20.7}, "with boundaries that limit free paths to 1000 nm, at 300 K": {"pure": 73.1, "with_defects": 30.5}}, "below_which_half_of_the_heat_is_carried_by_relaxation_times_at_300_K": {"frequency_THz": {"pure": 2.6}, "free_path_nm": {"pure": 540}}, "mean_scattering_rates_of_phonons_at_300_K_per_ns": {"1 THz": {"by_the_defects": 0.7, "by_their_bonds_alone": 0.69, "in_the_pure_crystal": 1.1}, "1.5 THz": {"by_the_defects": 6.2, "by_their_bonds_alone": 6.0, "in_the_pure_crystal": 2.8}, "2 THz": {"by_the_defects": 84, "by_their_bonds_alone": 77, "in_the_pure_crystal": 6.3}, "3 THz": {"by_the_defects": 150, "by_their_bonds_alone": 140, "in_the_pure_crystal": 21}, "4 THz": {"by_the_defects": 98, "by_their_bonds_alone": 88, "in_the_pure_crystal": 66}, "6 THz": {"by_the_defects": 96, "by_their_bonds_alone": 96, "in_the_pure_crystal": 84}}}, "lowest_resonance": {"frequency_THz": 2.3}, "the_guest's_neighbours": [{"to": "1 Si", "distance_Å": 1.77, "stretching_constant_eV_per_Å2": 19.6}, {"to": "2 Si", "distance_Å": 1.84, "stretching_constant_eV_per_Å2": 13.5}], "principal_stiffnesses_against_moving_that_atom_alone_eV_per_Å2": {"C": [2.8, 24.3, 27.8]}}}, "agreement": "At 300 K, 1e20 of these defects per cm³ lower the mean conductivity by 54% in r²SCAN, 56% in HSE06 and 57% in PBEsol. So the methods roughly agree on the added resistivity, whose largest value is 1.37 times the smallest. The lowest resonance is at 2.7 THz in r²SCAN, 2.6 THz in HSE06 and 2.3 THz in PBEsol.", "structure": {"host": {"cell_in_Å": {"r²SCAN": {"a": 5.44}, "HSE06": {"a": 5.432}, "PBEsol": {"a": 5.436}}, "sites_in_r²SCAN": [["Si", "8a", 0.125, 0.125, 0.125]], "origin_choice": 2, "starting_structure": "a measured one from the Crystallography Open Database"}, "the_guest's_place_in_r²SCAN_as_fractions_of_the_cell": [0.625, 0.125, 0.817], "nearby_atoms_in_r²SCAN_in_Å_from_the_guest_with_x_along_a_and_y_in_the_plane_of_a_and_b": [["C", 0.0, 0.0, 0.0], ["Si", 0.0, 0.0, -1.76], ["Si", 1.25, -1.25, 0.55], ["Si", -1.25, 1.25, 0.55], ["Si", 2.77, 0.04, 1.77], ["Si", -0.04, -2.77, 1.77], ["Si", 0.04, 2.77, 1.77], ["Si", -2.77, -0.04, 1.77], ["Si", 1.49, 1.49, -2.64], ["Si", -1.49, -1.49, -2.64], ["Si", 1.38, 1.38, 3.11], ["Si", -1.38, -1.38, 3.11], ["Si", 2.58, -2.58, -1.02], ["Si", -2.58, 2.58, -1.02], ["Si", 2.72, 2.72, -1.03], ["Si", -2.72, -2.72, -1.03]]}, "notes": {"on all the methods": ["These values are for this defect alone, spread at random, with no clusters or precipitates. The higher concentrations may be far more than the crystal can dissolve.", "A charged defect comes with free carriers or with other defects that balance its charge, and their own scattering is left out, as is any heat that carriers conduct. For a shallow dopant, the free carriers can scatter more than the dopant does.", "Scattering by the defect's spin, or by its hopping between equivalent distortions, is left out.", "Spin–orbit coupling is left out.", "In r²SCAN, the added resistivity at 1e20 per cm³ changes by 2.3% without the finest mesh of wavevectors, by relaxation times, and by 3% if the second neighbours' own force constants come from the strain alone.", "In the small supercell, one k-point leaves a force of up to 0.26 eV/Å in r²SCAN on the structure that was relaxed with several. So the defect feels its periodic images strongly there, and the other methods' differences from r²SCAN are less sure.", "The pure crystal's own force constants and scattering rates were calculated once beforehand, in 83 core-hours, which the runs below leave out.", "VASP prints its BRMIX warning once in a charged cell's first, rough run, since that starts from neutral atoms' density. That one is harmless."], "on r²SCAN": ["Left free, it lost some of the symmetry of r²SCAN's structure in the small supercell, but gained only 1 meV by that. The single k-point lacks that symmetry too and is the likely cause, so it was relaxed again with the symmetry held, and that is the structure used."], "on PBEsol": ["Left free, it lost some of the symmetry of r²SCAN's structure in the small supercell, but gained under 1 meV by that. The single k-point lacks that symmetry too and is the likely cause, so it was relaxed again with the symmetry held, and that is the structure used."]}, "run_times": ["r²SCAN relaxation in VASP, 3 runs (65 to 217 atoms): 615 to 2,503 s each on 32 vCPUs (AMD EPYC, Intel Xeon).", "r²SCAN relaxation in VASP (65 atoms): 97 s on 16 vCPUs (AMD EPYC).", "r²SCAN force constants in VASP, 2 runs (65 atoms): 319 to 1,535 s each on 16 vCPUs (AMD EPYC).", "the change in the force constants, and the supercell's stability, 4 runs: 2 s each on 4 vCPUs (AMD EPYC, Intel Xeon).", "r²SCAN force constants in VASP, 4 runs (217 atoms): 1,652 to 3,356 s each on 32 vCPUs (AMD EPYC, Intel Xeon).", "the T-matrix, and the Boltzmann equation in phono3py, 3 runs: 273 to 412 s each on 16 vCPUs (AMD EPYC).", "the scattering's phase shifts, for any resonances, 3 runs: 73 to 74 s each on 16 vCPUs (AMD EPYC).", "HSE06 relaxation in VASP (65 atoms): 522 s on 16 vCPUs (AMD EPYC).", "HSE06 single point, with the orbitals' phases, in VASP (65 atoms): 289 s on 16 vCPUs (Intel Xeon).", "HSE06 force constants in VASP, 4 runs (65 atoms): 1,168 to 1,327 s each on 16 vCPUs (AMD EPYC, Intel Xeon).", "PBEsol relaxation in VASP, 2 runs (65 atoms): 97 to 150 s each on 16 vCPUs (AMD EPYC, Intel Xeon).", "PBEsol force constants in VASP (65 atoms): 907 s on 16 vCPUs (AMD EPYC)."]}